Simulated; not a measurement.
{"formula": "Sr7O(BO3)4", "space_group": "C2/c", "property": "spin–orbit splittings at the band edges", "method": {"name": "r²SCAN with spin–orbit coupling", "program": "dft", "known_error": "In our tests on 11 semiconductors with no atom heavier than tellurium, r²SCAN's split-off energies were typically 5% under the measured ones (in Carrier and Wei, arXiv:cond-mat/0403409), while its gaps are usually too narrow, and its spin splittings have had only one test against measurement (Sakano et al., arXiv:1205.3005)."}, "notes": ["The bands, and so the gap, were made self-consistent with spin–orbit coupling, with no atom moved.", "The crystal has an inversion, which with time reversal keeps every level twofold, so no band's spins are split.", "Coordinates of k are in the reciprocal axes of the conventional cell.", "The remaining notes are on the crystal's structure and ground state.", "The gap in r²SCAN is typically 20 to 30% too narrow, by our tests."], "values": {"r²SCAN_gap_without_the_coupling_eV": 4.69, "r²SCAN_gap_with_the_coupling_eV": 4.69, "valence_top_at": "near k = (0, 0.33, 0)", "conduction_bottom_at": "zone-boundary point k = (0, 1, 0)", "valence_spin_splitting_meV": 0, "valence_spin_splitting_coefficient_α_eV_Å": 0, "conduction_spin_splitting_meV": 0, "conduction_spin_splitting_coefficient_α_eV_Å": 0}, "structure": {"cell": {"a": 8.335, "b": 19.047, "c": 8.303, "beta": 90.15}, "sites": [["Sr", "4e", 0, 0.0028, 0.25], ["Sr", "4e", 0, 0.1732, 0.25], ["Sr", "4e", 0, 0.4823, 0.25], ["Sr", "8f", 0.1044, 0.3258, 0.97], ["Sr", "8f", 0.2225, 0.1784, 0.6453], ["B", "8f", 0.0987, 0.1186, 0.9346], ["B", "8f", 0.1826, 0.3884, 0.6484], ["O", "4e", 0, 0.2986, 0.25], ["O", "8f", 0.0324, 0.0859, 0.5037], ["O", "8f", 0.0986, 0.4201, 0.526], ["O", "8f", 0.1034, 0.1929, 0.9457], ["O", "8f", 0.1933, 0.3133, 0.6465], ["O", "8f", 0.2189, 0.0863, 0.8498], ["O", "8f", 0.2413, 0.4214, 0.781]], "relaxed_in": "r²SCAN", "starting_structure": "a calculated one from the Open Quantum Materials Database"}, "ground_state": {"method": "r²SCAN", "program": "dft", "energy_above_hull_meV_per_atom": 49, "magnetic_order": "none"}, "notes_on_the_results": {"notes": ["Without the coupling, neither edge is a threefold level that lies clear of the other bands, so no split-off energy is given."]}, "run_times": {"this_property": ["r²SCAN+SOC single point with band energies (48 atoms, 16 k-points, with a search for the band edges over many further k-points): 82 s on 16 vCPUs (AMD EPYC)."]}}